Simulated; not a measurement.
{"material": "amorphous Hf₀.₈Al₀.₂O₁.₉ on Ge", "family": "amorphous insulators on silicon, germanium and other cubic channels", "design": {"channel": "Ge", "host": "Hf", "guest": "Al", "share": 0.2, "nitrogen": 0}, "what": "one periodic stack of amorphous Hf₀.₈Al₀.₂O₁.₉ and Ge(001), with two interfaces", "formula": "Al8Hf32Ge88O92", "method": "A stack is periodic, with two abrupt interfaces on Ge(001), and has no native oxide, interlayer, hydrogen or fixed charge. The insulator has just enough extra anions to take the electrons of the faces' cut bonds. The insulator was melted and quenched between the faces by the learned potential PET-MAD, with every mass set to 25 u, under restraints that keep the channel whole, its back bonds free of anions, the anions apart and the film unpolarised. Then r²SCAN relaxed it for up to about eight steps at one k-point, with the channel's inner planes held, and lined up the two sides by the potentials at their atoms. The insulator's edges are medians over 6 cells of the glass alone, which PET-MAD quenched and r²SCAN relaxed. They are from PBE0 with 1/ε∞ of exact exchange, in one snapshot of PET-MAD's zero-point and 300 K vibrations. The channel's edges are HSE06's at r²SCAN's lattice, with the valence edge raised as spin–orbit coupling raises r²SCAN's. The code is our DFT code, but for the channel's lattice and spin–orbit shift and the glass's ε∞, which are VASP's.", "check_against_measurements": {"summary": "This method failed its check, against internal photoemission from one group on 12 channels and photoemission from seven groups on silicon. Between channels, a change in the insulator's conduction edge over the channel's valence edge was 0.68 eV off (root mean square), where 0.5 was allowed and predicting no change gives 0.70. A change of insulator was 0.69 eV off for electrons, against 0.64, and 0.87 for holes, against 0.92. Without silica, both were about twice as far off as predicting no change. Against internal photoemission, the conduction edges of insulators other than silica lay 0.5 eV too low on silicon, on average, and 0.5 eV too high on germanium. Barriers for holes were 0.7 eV too high on average, and Al₂O₃'s and HfO₂'s on silicon 0.9 to 2.3 eV too high. Nine of the alloy channels weren't compared, SiGe among them. The channel's gap, which the barrier for electrons subtracts, is unchecked, as are the density, the permittivity and the bonds.", "properties": {}}, "caveats": ["The potential feels no long-range field, and it sets where the ions near the interface end up, and so the interface's dipole. Melting eight pairs again in r²SCAN moved their mean barriers by up to 0.7 eV, and the standard errors leave that out.", "A stack has a gap if r²SCAN gives it over 0.3 eV at its one k-point. The others are averaged in, and the mean is unsound if they are the majority.", "By our own rule, a cell is partly crystallised if its cations' strongest Bragg peak is over half a perfect crystal's. Glassy ones have 0.15 to 0.4 of it, and some lie between.", "The hybrid's gaps of these glasses can miss those of real films by about 2 eV either way. Silica's is 9.9 eV against a measured 8.9 (Afanas'ev and Stesmans, 2000)."], "against_photoemission": "This very pair wasn't compared. In the check's HfO₂ on Ge, the insulator's conduction edge over the channel's valence edge is 0.52 eV above one group's measured value, and the barrier for holes is within 0.1 eV of what follows from that group's gap of the insulator. This design may miss by another amount.", "this_stack": {"electron_barrier_ev": 3.159, "hole_barrier_ev": 2.613, "r2scan_gap_at_one_k_point_ev": 0.896}, "mean_of_all_stacks": {"electron_barrier_ev": 2.818, "hole_barrier_ev": 2.953, "percent_with_a_gap": 90.0}, "partly_crystallised": false, "strongest_bragg_peak_of_the_cations": 0.277, "mean_atom_of_the_channel_faces": {"bonds_to_insulator_anions": 2.0, "bonds_to_insulator_cations": 0.0, "bonds_along_the_face": 0.0, "share_with_under_four_bonds": 0.0}, "largest_force_left_ev_angstrom": 0.122, "quench_ps": 13.8, "structure_from_learned_potential": {"lattice_angstrom": [[11.361, 0.0, 0.0], [0.0, 11.361, 0.0], [0.0, 0.0, 31.465]], "sites_fractional": [["Ge", 0.9603, 0.9908, 0.4485], ["Ge", 0.2504, 0.2931, 0.4556], ["Ge", 0.9902, 0.4892, 0.4504], ["Ge", 0.2824, 0.7647, 0.4503], ["Ge", 0.4908, 0.9847, 0.4469], ["Ge", 0.7858, 0.2762, 0.4537], ["Ge", 0.4661, 0.4986, 0.4514], ["Ge", 0.7332, 0.788, 0.4557], ["Ge", 0.1182, 0.3802, 0.4024], ["Ge", 0.367, 0.1359, 0.4128], ["Ge", 0.1183, 0.8735, 0.4121], ["Ge", 0.3707, 0.6266, 0.3995], ["Ge", 0.6199, 0.3747, 0.414], ["Ge", 0.8728, 0.1386, 0.4016], ["Ge", 0.6192, 0.8791, 0.3987], ["Ge", 0.8651, 0.6366, 0.4144], ["Ge", 0.0037, 0.251, 0.3583], ["Ge", 0.2453, 0.0034, 0.3655], ["Ge", 0.9978, 0.7475, 0.3646], ["Ge", 0.2463, 0.4993, 0.3586], ["Ge", 0.5007, 0.2495, 0.3648], ["Ge", 0.7516, 0.0049, 0.3591], ["Ge", 0.4995, 0.7482, 0.3577], ["Ge", 0.7446, 0.504, 0.3663], ["Ge", 0.125, 0.125, 0.3159], ["Ge", 0.375, 0.375, 0.3159], ["Ge", 0.125, 0.625, 0.3159], ["Ge", 0.375, 0.875, 0.3159], ["Ge", 0.625, 0.125, 0.3159], ["Ge", 0.875, 0.375, 0.3159], ["Ge", 0.625, 0.625, 0.3159], ["Ge", 0.875, 0.875, 0.3159], ["Ge", 0.0, 0.0, 0.2708], ["Ge", 0.25, 0.25, 0.2708], ["Ge", 0.0, 0.5, 0.2708], ["Ge", 0.25, 0.75, 0.2708], ["Ge", 0.5, 0.0, 0.2708], ["Ge", 0.75, 0.25, 0.2708], ["Ge", 0.5, 0.5, 0.2708], ["Ge", 0.75, 0.75, 0.2708], ["Ge", 0.125, 0.375, 0.2257], ["Ge", 0.375, 0.125, 0.2257], ["Ge", 0.125, 0.875, 0.2257], ["Ge", 0.375, 0.625, 0.2257], ["Ge", 0.625, 0.375, 0.2257], ["Ge", 0.875, 0.125, 0.2257], ["Ge", 0.625, 0.875, 0.2257], ["Ge", 0.875, 0.625, 0.2257], ["Ge", 0.0, 0.25, 0.1805], ["Ge", 0.25, 0.0, 0.1805], ["Ge", 0.0, 0.75, 0.1805], ["Ge", 0.25, 0.5, 0.1805], ["Ge", 0.5, 0.25, 0.1805], ["Ge", 0.75, 0.0, 0.1805], ["Ge", 0.5, 0.75, 0.1805], ["Ge", 0.75, 0.5, 0.1805], ["Ge", 0.125, 0.125, 0.1354], ["Ge", 0.375, 0.375, 0.1354], ["Ge", 0.125, 0.625, 0.1354], ["Ge", 0.375, 0.875, 0.1354], ["Ge", 0.625, 0.125, 0.1354], ["Ge", 0.875, 0.375, 0.1354], ["Ge", 0.625, 0.625, 0.1354], ["Ge", 0.875, 0.875, 0.1354], ["Ge", 0.0015, 0.9985, 0.0884], ["Ge", 0.2554, 0.2485, 0.0868], ["Ge", 0.0038, 0.496, 0.093], ["Ge", 0.2485, 0.7505, 0.0909], ["Ge", 0.5062, 0.0013, 0.0881], ["Ge", 0.7507, 0.2497, 0.0893], ["Ge", 0.504, 0.4956, 0.0896], ["Ge", 0.7517, 0.7527, 0.0869], ["Ge", 0.1273, 0.3816, 0.0459], ["Ge", 0.3907, 0.1294, 0.0397], ["Ge", 0.1334, 0.8782, 0.043], ["Ge", 0.3763, 0.6227, 0.0488], ["Ge", 0.6266, 0.3732, 0.0422], ["Ge", 0.881, 0.1293, 0.0442], ["Ge", 0.6313, 0.8826, 0.0392], ["Ge", 0.8857, 0.6185, 0.0475], ["Ge", 0.9953, 0.2679, 0.0001], ["Ge", 0.2864, 0.9794, 0.9982], ["Ge", 0.0389, 0.713, 0.0042], ["Ge", 0.247, 0.5125, 0.0002], ["Ge", 0.5291, 0.2442, 0.9876], ["Ge", 0.7444, 0.0333, 0.9944], ["Ge", 0.4789, 0.7616, 0.0042], ["Ge", 0.7815, 0.4757, 0.0028], ["O", 0.5794, 0.0368, 0.487], ["O", 0.1064, 0.7584, 0.7004], ["O", 0.0675, 0.1917, 0.6757], ["O", 0.0442, 0.7033, 0.8705], ["Hf", 0.403, 0.7747, 0.772], ["O", 0.9378, 0.7926, 0.6071], ["O", 0.1702, 0.6428, 0.979], ["O", 0.2527, 0.0701, 0.8256], ["O", 0.9957, 0.1766, 0.5859], ["O", 0.2727, 0.6218, 0.8936], ["O", 0.8554, 0.8417, 0.8649], ["Hf", 0.8838, 0.4991, 0.7227], ["Hf", 0.0648, 0.439, 0.7995], ["O", 0.3775, 0.8599, 0.9786], ["Hf", 0.3211, 0.9385, 0.5962], ["O", 0.2892, 0.5957, 0.6525], ["Al", 0.6778, 0.2923, 0.673], ["Hf", 0.2317, 0.1099, 0.6805], ["O", 0.5717, 0.2774, 0.8571], ["Hf", 0.4657, 0.8925, 0.871], ["O", 0.384, 0.0726, 0.6355], ["Hf", 0.7179, 0.0841, 0.7364], ["O", 0.7845, 0.3001, 0.9001], ["O", 0.2552, 0.0535, 0.9523], ["Hf", 0.8979, 0.8631, 0.9251], ["O", 0.7546, 0.7834, 0.9478], ["O", 0.5591, 0.6925, 0.7562], ["O", 0.6024, 0.1519, 0.6896], ["O", 0.6481, 0.783, 0.5023], ["O", 0.8421, 0.8049, 0.6991], ["O", 0.0477, 0.0022, 0.8512], ["O", 0.6277, 0.9301, 0.7142], ["O", 0.1779, 0.2546, 0.5022], ["O", 0.8157, 0.9293, 0.4674], ["O", 0.9473, 0.3566, 0.7568], ["O", 0.5553, 0.6241, 0.6689], ["O", 0.6623, 0.7931, 0.6105], ["Hf", 0.1588, 0.7367, 0.9131], ["Hf", 0.1233, 0.692, 0.7634], ["O", 0.8274, 0.013, 0.9476], ["O", 0.9422, 0.5646, 0.6695], ["Hf", 0.0196, 0.1978, 0.7402], ["O", 0.5429, 0.0325, 0.8916], ["O", 0.9332, 0.4856, 0.8408], ["Al", 0.3111, 0.5565, 0.8462], ["O", 0.5256, 0.6671, 0.9644], ["O", 0.9853, 0.7233, 0.9519], ["O", 0.2927, 0.6666, 0.731], ["O", 0.1208, 0.5063, 0.7333], ["Hf", 0.6676, 0.1657, 0.8959], ["Hf", 0.6015, 0.6134, 0.8254], ["O", 0.4211, 0.4617, 0.7344], ["O", 0.7737, 0.1808, 0.496], ["O", 0.4428, 0.844, 0.6437], ["O", 0.8316, 0.0146, 0.6417], ["O", 0.4704, 0.8957, 0.8098], ["Hf", 0.9611, 0.7344, 0.6644], ["Hf", 0.7191, 0.788, 0.7442], ["Al", 0.7257, 0.0368, 0.5034], ["Hf", 0.9038, 0.6747, 0.833], ["Al", 0.5716, 0.3093, 0.8026], ["Hf", 0.2727, 0.4913, 0.7037], ["O", 0.363, 0.4066, 0.8588], ["O", 0.2392, 0.2014, 0.8895], ["O", 0.2881, 0.3061, 0.6914], ["Al", 0.5383, 0.7233, 0.6275], ["O", 0.3825, 0.1045, 0.717], ["O", 0.5671, 0.5225, 0.8823], ["O", 0.0795, 0.9078, 0.9258], ["O", 0.2492, 0.529, 0.5627], ["O", 0.2115, 0.9463, 0.6583], ["Al", 0.4958, 0.3876, 0.8886], ["O", 0.6461, 0.1419, 0.969], ["O", 0.0073, 0.8235, 0.7912], ["O", 0.5437, 0.3681, 0.6796], ["O", 0.7439, 0.7149, 0.8035], ["O", 0.2773, 0.4202, 0.957], ["Al", 0.2322, 0.5406, 0.5096], ["Hf", 0.2749, 0.7805, 0.6758], ["Hf", 0.6555, 0.6622, 0.9226], ["O", 0.5163, 0.3009, 0.9355], ["O", 0.778, 0.6061, 0.8745], ["O", 0.1558, 0.0641, 0.7365], ["Hf", 0.8765, 0.9813, 0.8259], ["O", 0.8751, 0.3604, 0.9846], ["Hf", 0.1313, 0.9733, 0.7928], ["O", 0.7507, 0.6113, 0.729], ["O", 0.0692, 0.23, 0.9533], ["O", 0.0922, 0.542, 0.487], ["O", 0.7773, 0.2719, 0.633], ["Hf", 0.272, 0.2518, 0.8269], ["O", 0.1408, 0.3664, 0.8516], ["O", 0.5172, 0.5841, 0.4923], ["O", 0.297, 0.6852, 0.4994], ["O", 0.2482, 0.773, 0.6078], ["O", 0.4311, 0.8875, 0.5523], ["O", 0.2311, 0.8244, 0.7871], ["O", 0.4217, 0.274, 0.7863], ["O", 0.1908, 0.5703, 0.8084], ["Hf", 0.4416, 0.2737, 0.7204], ["O", 0.3833, 0.8735, 0.7181], ["Hf", 0.9078, 0.1662, 0.6403], ["O", 0.645, 0.2071, 0.7705], ["Hf", 0.5929, 0.5234, 0.7165], ["O", 0.1538, 0.2804, 0.7788], ["O", 0.8924, 0.3809, 0.4723], ["Hf", 0.1583, 0.3476, 0.9172], ["O", 0.7706, 0.9842, 0.5508], ["O", 0.7734, 0.0867, 0.856], ["O", 0.4217, 0.6404, 0.8193], ["O", 0.0229, 0.4541, 0.9229], ["O", 0.2134, 0.0359, 0.5624], ["Al", 0.3058, 0.6287, 0.5971], ["Hf", 0.7964, 0.892, 0.6003], ["O", 0.9703, 0.0779, 0.7817], ["Hf", 0.1885, 0.0248, 0.8938], ["O", 0.6091, 0.4601, 0.7915], ["Hf", 0.862, 0.4514, 0.9008], ["O", 0.9629, 0.6012, 0.7743], ["O", 0.7694, 0.947, 0.7753], ["O", 0.4581, 0.6625, 0.5826], ["O", 0.0152, 0.0391, 0.4967], ["O", 0.3249, 0.4324, 0.4757], ["O", 0.8567, 0.1626, 0.7102], ["O", 0.2874, 0.8754, 0.887], ["Hf", 0.4839, 0.7434, 0.5232], ["O", 0.7413, 0.4026, 0.7067], ["Hf", 0.0956, 0.136, 0.5386], ["O", 0.7518, 0.524, 0.9505], ["Hf", 0.4836, 0.9906, 0.6831], ["O", 0.576, 0.7563, 0.875], ["O", 0.4118, 0.8518, 0.4661]]}, "structure_after_r2scan": {"lattice_angstrom": [[11.361, 0.0, 0.0], [0.0, 11.361, 0.0], [0.0, 0.0, 31.465]], "sites_fractional": [["Ge", 0.9601, 0.9884, 0.4485], ["Ge", 0.245, 0.2908, 0.4561], ["Ge", 0.986, 0.4871, 0.4495], ["Ge", 0.2812, 0.7629, 0.4499], ["Ge", 0.4882, 0.9833, 0.4472], ["Ge", 0.785, 0.2724, 0.4528], ["Ge", 0.4647, 0.4958, 0.4527], ["Ge", 0.7298, 0.787, 0.4542], ["Ge", 0.116, 0.3794, 0.4023], ["Ge", 0.3649, 0.1358, 0.4139], ["Ge", 0.1163, 0.8715, 0.412], ["Ge", 0.3719, 0.6248, 0.4005], ["Ge", 0.6179, 0.3728, 0.4146], ["Ge", 0.8737, 0.1358, 0.4015], ["Ge", 0.6155, 0.88, 0.3984], ["Ge", 0.8627, 0.6356, 0.4144], ["Ge", 0.0028, 0.2498, 0.3576], ["Ge", 0.2449, 0.0032, 0.3654], ["Ge", 0.9961, 0.7457, 0.3639], ["Ge", 0.2463, 0.4985, 0.3587], ["Ge", 0.4991, 0.2484, 0.3646], ["Ge", 0.751, 0.0035, 0.3588], ["Ge", 0.498, 0.7471, 0.3573], ["Ge", 0.7433, 0.5025, 0.366], ["Ge", 0.125, 0.125, 0.3159], ["Ge", 0.375, 0.375, 0.3159], ["Ge", 0.125, 0.625, 0.3159], ["Ge", 0.375, 0.875, 0.3159], ["Ge", 0.625, 0.125, 0.3159], ["Ge", 0.875, 0.375, 0.3159], ["Ge", 0.625, 0.625, 0.3159], ["Ge", 0.875, 0.875, 0.3159], ["Ge", 0.0, 0.0, 0.2708], ["Ge", 0.25, 0.25, 0.2708], ["Ge", 0.0, 0.5, 0.2708], ["Ge", 0.25, 0.75, 0.2708], ["Ge", 0.5, 0.0, 0.2708], ["Ge", 0.75, 0.25, 0.2708], ["Ge", 0.5, 0.5, 0.2708], ["Ge", 0.75, 0.75, 0.2708], ["Ge", 0.125, 0.375, 0.2257], ["Ge", 0.375, 0.125, 0.2257], ["Ge", 0.125, 0.875, 0.2257], ["Ge", 0.375, 0.625, 0.2257], ["Ge", 0.625, 0.375, 0.2257], ["Ge", 0.875, 0.125, 0.2257], ["Ge", 0.625, 0.875, 0.2257], ["Ge", 0.875, 0.625, 0.2257], ["Ge", 0.0, 0.25, 0.1805], ["Ge", 0.25, 0.0, 0.1805], ["Ge", 0.0, 0.75, 0.1805], ["Ge", 0.25, 0.5, 0.1805], ["Ge", 0.5, 0.25, 0.1805], ["Ge", 0.75, 0.0, 0.1805], ["Ge", 0.5, 0.75, 0.1805], ["Ge", 0.75, 0.5, 0.1805], ["Ge", 0.125, 0.125, 0.1354], ["Ge", 0.375, 0.375, 0.1354], ["Ge", 0.125, 0.625, 0.1354], ["Ge", 0.375, 0.875, 0.1354], ["Ge", 0.625, 0.125, 0.1354], ["Ge", 0.875, 0.375, 0.1354], ["Ge", 0.625, 0.625, 0.1354], ["Ge", 0.875, 0.875, 0.1354], ["Ge", 0.0012, 0.998, 0.0893], ["Ge", 0.2551, 0.2485, 0.0878], ["Ge", 0.0027, 0.4957, 0.0937], ["Ge", 0.2479, 0.7499, 0.0916], ["Ge", 0.5071, 0.0004, 0.0883], ["Ge", 0.7512, 0.2487, 0.0896], ["Ge", 0.5027, 0.4958, 0.0904], ["Ge", 0.7511, 0.7526, 0.0881], ["Ge", 0.1254, 0.3799, 0.0468], ["Ge", 0.387, 0.1262, 0.0403], ["Ge", 0.1328, 0.8784, 0.0439], ["Ge", 0.3734, 0.6208, 0.0495], ["Ge", 0.6252, 0.3732, 0.0429], ["Ge", 0.8808, 0.1271, 0.0444], ["Ge", 0.6321, 0.8801, 0.0393], ["Ge", 0.8811, 0.6163, 0.0485], ["Ge", 0.9929, 0.2674, 0.0015], ["Ge", 0.2844, 0.9761, 0.9987], ["Ge", 0.033, 0.7157, 0.0082], ["Ge", 0.2418, 0.5125, 0.0015], ["Ge", 0.5277, 0.2394, 0.9902], ["Ge", 0.7449, 0.0299, 0.9949], ["Ge", 0.478, 0.7593, 0.0064], ["Ge", 0.7796, 0.4735, 0.0036], ["O", 0.5792, 0.0284, 0.4878], ["O", 0.0916, 0.7472, 0.7003], ["O", 0.0511, 0.181, 0.6772], ["O", 0.0115, 0.7076, 0.8778], ["Hf", 0.3856, 0.7655, 0.7732], ["O", 0.9225, 0.7778, 0.6076], ["O", 0.163, 0.6443, 0.9825], ["O", 0.2322, 0.06, 0.8271], ["O", 0.9857, 0.1739, 0.587], ["O", 0.2447, 0.6122, 0.8941], ["O", 0.83, 0.8374, 0.8638], ["Hf", 0.8633, 0.4895, 0.7238], ["Hf", 0.0487, 0.4297, 0.7992], ["O", 0.3781, 0.858, 0.9807], ["Hf", 0.3074, 0.9303, 0.5971], ["O", 0.2784, 0.5849, 0.6526], ["Al", 0.659, 0.2847, 0.6724], ["Hf", 0.216, 0.0999, 0.6825], ["O", 0.5508, 0.2721, 0.859], ["Hf", 0.4511, 0.8858, 0.8722], ["O", 0.3677, 0.064, 0.6368], ["Hf", 0.6979, 0.0776, 0.7374], ["O", 0.7676, 0.2978, 0.9009], ["O", 0.2507, 0.0468, 0.9525], ["Hf", 0.8891, 0.8499, 0.9233], ["O", 0.7458, 0.7748, 0.9475], ["O", 0.5421, 0.685, 0.7574], ["O", 0.5845, 0.1449, 0.6898], ["O", 0.6449, 0.7755, 0.5007], ["O", 0.8261, 0.7941, 0.7001], ["O", 0.0281, 0.9883, 0.8537], ["O", 0.6126, 0.9236, 0.7148], ["O", 0.1758, 0.2495, 0.5031], ["O", 0.8145, 0.9266, 0.4658], ["O", 0.9301, 0.3472, 0.7571], ["O", 0.5453, 0.6203, 0.6692], ["O", 0.6466, 0.7884, 0.6069], ["Hf", 0.1418, 0.7321, 0.9163], ["Hf", 0.1081, 0.6809, 0.7629], ["O", 0.8258, 0.0003, 0.9489], ["O", 0.9246, 0.5542, 0.6712], ["Hf", 0.0017, 0.1869, 0.7411], ["O", 0.529, 0.0261, 0.8925], ["O", 0.9205, 0.4831, 0.841], ["Al", 0.2919, 0.5492, 0.8474], ["O", 0.5184, 0.6598, 0.9671], ["O", 0.9746, 0.7207, 0.9571], ["O", 0.2787, 0.6556, 0.7316], ["O", 0.1112, 0.494, 0.7348], ["Hf", 0.6498, 0.1637, 0.8972], ["Hf", 0.586, 0.6058, 0.8273], ["O", 0.4074, 0.4525, 0.7356], ["O", 0.7722, 0.1768, 0.4951], ["O", 0.4302, 0.836, 0.6441], ["O", 0.8224, 0.0036, 0.6407], ["O", 0.453, 0.8873, 0.8111], ["Hf", 0.9449, 0.7232, 0.6653], ["Hf", 0.7019, 0.7807, 0.745], ["Al", 0.7268, 0.0321, 0.5025], ["Hf", 0.888, 0.672, 0.8324], ["Al", 0.5503, 0.3036, 0.8044], ["Hf", 0.2608, 0.4804, 0.704], ["O", 0.3415, 0.4003, 0.8632], ["O", 0.2219, 0.195, 0.8905], ["O", 0.2748, 0.2952, 0.6931], ["Al", 0.5265, 0.7174, 0.6271], ["O", 0.3675, 0.0941, 0.7188], ["O", 0.5497, 0.5158, 0.8846], ["O", 0.0689, 0.9039, 0.9295], ["O", 0.2393, 0.5221, 0.5619], ["O", 0.1996, 0.9356, 0.6599], ["Al", 0.4775, 0.3819, 0.8916], ["O", 0.642, 0.1364, 0.9702], ["O", 0.9902, 0.8083, 0.7933], ["O", 0.525, 0.3603, 0.6795], ["O", 0.7279, 0.7071, 0.8038], ["O", 0.2696, 0.4232, 0.9576], ["Al", 0.2281, 0.5376, 0.5088], ["Hf", 0.2615, 0.7698, 0.6762], ["Hf", 0.6436, 0.6552, 0.9236], ["O", 0.5058, 0.2948, 0.9383], ["O", 0.7588, 0.598, 0.8738], ["O", 0.1383, 0.0521, 0.738], ["Hf", 0.8552, 0.9788, 0.8276], ["O", 0.8677, 0.3535, 0.9873], ["Hf", 0.1121, 0.9623, 0.7946], ["O", 0.7322, 0.602, 0.7308], ["O", 0.0672, 0.23, 0.955], ["O", 0.0886, 0.5377, 0.4863], ["O", 0.7613, 0.2609, 0.6337], ["Hf", 0.2523, 0.2411, 0.8278], ["O", 0.1232, 0.3578, 0.8516], ["O", 0.509, 0.5771, 0.4957], ["O", 0.2921, 0.6831, 0.499], ["O", 0.2361, 0.7637, 0.6084], ["O", 0.4187, 0.881, 0.5531], ["O", 0.2132, 0.815, 0.7871], ["O", 0.4005, 0.2684, 0.7884], ["O", 0.1718, 0.5641, 0.81], ["Hf", 0.4293, 0.2624, 0.722], ["O", 0.3698, 0.8619, 0.7188], ["Hf", 0.894, 0.1576, 0.6405], ["O", 0.6182, 0.2024, 0.7701], ["Hf", 0.576, 0.5164, 0.7164], ["O", 0.1348, 0.2685, 0.7797], ["O", 0.8905, 0.3774, 0.4715], ["Hf", 0.1512, 0.3486, 0.917], ["O", 0.7733, 0.9762, 0.5492], ["O", 0.7554, 0.0888, 0.8566], ["O", 0.4041, 0.6323, 0.8214], ["O", 0.0097, 0.447, 0.9233], ["O", 0.1982, 0.0299, 0.5646], ["Al", 0.2949, 0.6202, 0.5971], ["Hf", 0.7864, 0.8822, 0.5989], ["O", 0.955, 0.0688, 0.7837], ["Hf", 0.173, 0.018, 0.8955], ["O", 0.592, 0.4527, 0.7944], ["Hf", 0.8493, 0.4467, 0.9], ["O", 0.9472, 0.5918, 0.7734], ["O", 0.7517, 0.9417, 0.7764], ["O", 0.4463, 0.656, 0.5828], ["O", 0.0122, 0.0363, 0.4971], ["O", 0.321, 0.4297, 0.4748], ["O", 0.8386, 0.1505, 0.7114], ["O", 0.2728, 0.8681, 0.8883], ["Hf", 0.48, 0.7402, 0.5239], ["O", 0.7216, 0.3934, 0.707], ["Hf", 0.087, 0.1347, 0.5397], ["O", 0.747, 0.5203, 0.9514], ["Hf", 0.4671, 0.9807, 0.6838], ["O", 0.5598, 0.7497, 0.8769], ["O", 0.4094, 0.8499, 0.4664]]}, "definitions": "The barrier for holes is the channel's valence edge less the insulator's, and that for electrons is the insulator's conduction edge less the channel's. By our own rule, the glass's valence edge passes over one filled level for every 20 anions, which in oxides usually puts it 0.2 to 0.7 eV under the highest, and with nitrogen can put it further. Its conduction edge passes over up to as many empty levels that are spread over fewer than ten atoms.", "run_times": ["r²SCAN and HSE06 on the channel's crystal in our DFT code (8 atoms): 44 s on 16 vCPUs (Intel Xeon).", "melt, quench and vibrations of the glass with PET-MAD, 6 runs (116 atoms): 1,861 to 2,797 s each on 4 vCPUs (AMD EPYC).", "r²SCAN relaxation of the glass in our DFT code, 6 runs (116 atoms): 190 to 754 s each on 16 vCPUs (AMD EPYC, Intel Xeon).", "levels of the glass in our DFT code, once with HSE06 and twice with dielectric-dependent PBE0, 6 runs (116 atoms): 586 to 992 s each on 16 vCPUs (AMD EPYC, Intel Xeon).", "melt and quench of the insulator on the channel with PET-MAD, 10 runs (220 atoms): 719 to 1,246 s each on 16 vCPUs (AMD EPYC, Intel Xeon).", "r²SCAN relaxation of the stack in our DFT code, 10 runs (220 atoms): 280 to 566 s each on 16 vCPUs (AMD EPYC, Intel Xeon)."]}